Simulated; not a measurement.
{"formula": "La2CuRhO6", "space_group": "R-3", "property": "band gap and magnetic moments under pressure", "method": {"name": "r²SCAN, from cells of slightly less and more volume with the shape and atoms relaxed, at 0 K", "program": "dft", "known_error": "In our tests of r²SCAN on nine mostly stiff crystals without moments, the gap's dE/d ln V was on average 1.0 eV from the measured one and its dE/dP 7 meV per GPa, though a soft crystal's error per GPa can be many times that, and those tests say nothing of a magnet's slopes."}, "notes": ["The remaining notes are on the crystal's structure and ground state.", "r²SCAN binds monovalent Cu in oxides too weakly against divalent Cu and the metal, by about 0.1 eV for each Cu atom in our test against measurement. So it makes Cu₂O unstable against CuO and Cu, though the real one is stable.", "r²SCAN can choose the wrong magnetic order, or give one to a crystal that really has none."], "caution": "Some of these results are doubtful; see the notes after them.", "structure": {"cell": {"a": 5.648, "c": 13.151}, "sites": [["La", "6c", 0, 0, 0.2501], ["Cu", "3a", 0, 0, 0], ["Rh", "3b", 0, 0, 0.5], ["O", "18f", -0.0005, 0.4209, 0.2499]], "relaxed_in": "r²SCAN", "starting_structure": "a calculated one from the Alexandria database"}, "values": {"gap_slope_with_pressure_meV_per_GPa": 5.3, "gap_slope_with_log_volume_eV": -0.93, "least_direct_gap_slope_with_log_volume_eV": -1.01, "log_moment_slope_with_log_volume": 0.04, "hydrostatic_bulk_modulus_GPa": 175}, "ground_state": {"method": "r²SCAN", "program": "dft", "energy_above_hull_meV_per_atom": 11, "band_gap_eV": 0.16, "magnetic_order": "ferromagnetic"}, "notes_on_the_results": {"notes": ["With 1% less and more volume (steps of 0.01 in ln V), and the shape and atoms relaxed, in the same magnetic order, the pressure changes by +1.80 and −1.71 GPa, which is a bulk modulus of 175 GPa. Each 1% of volume changes a by 0.29% and c by 0.42%.", "The r²SCAN gap changes by +9 meV when squeezed and by −9 meV when stretched, so dE/d ln V is −0.93 eV and dE/dP is 5.3 meV per GPa.", "The least direct gap changes by +10 meV when squeezed and by −10 meV when stretched, so its dE/d ln V is −1.01 eV and its dE/dP is 5.7 meV per GPa.", "The integral of the spin density's size, which is 0.22 μB per atom, changes by −0.04% when squeezed and by +0.04% when stretched, so d ln m/d ln V is 0.04. The net moment doesn't change.", "A slope of under 1 eV in the volume is within the method's error, so even its sign is unsure.", "The remaining notes are on the crystal's structure and ground state.", "Another structure of this formula, one from the Materials Project in space group P2_1/c, lies 11 meV per atom below the crystal.", "Without a U, the gap in r²SCAN of a compound with moments on an open d shell can be several times too narrow.", "The ground state leaves out spin–orbit coupling, which is strong on Rh, and can change or remove the moments, and with them the order and any gap."]}, "run_times": {"this_property": ["r²SCAN relaxation in a fixed cell, 5 runs (10 atoms, 7×7×7 k-mesh, spin-polarised): from 10 s (1 step) to 16 s (4 steps) on 16 vCPUs (AMD EPYC), summing to 62 s.", "r²SCAN single point with band energies, 3 runs (10 atoms, 7×7×7 k-mesh, bands at 177 k-points, spin-polarised): 13 to 18 s each on 16 vCPUs (AMD EPYC), summing to 46 s.", "Together these used 29 vCPU-minutes."]}}